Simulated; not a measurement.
{"formula": "Sc3Zn2Al4", "space_group": "C2/m", "property": "orbital make-up of the electronic states", "method": {"name": "r²SCAN, with Löwdin's projections of the states", "program": "our DFT code", "known_error": "In our tests on 61 crystals, our DFT code and VASP agreed within 0.05 eV on a centre and 1 point on a share nine times in ten, but another choice of orbitals often changes a share by 10 to 60% of itself, and typically moves a centre by 0.1 eV, or by 0.3 for an early metal's d and 0.7 for a metal's p."}, "notes": ["Our DFT code projects the states on free atoms' orbitals, made orthogonal by Löwdin's method, and our own script averages over energy, so counts and shares are approximate.", "A shell's centre is the mean energy of the middle 80% of its filled states, over all its element's atoms, and its marks are the means around their 10% and 90% points. Its count includes its share of the bonds, so a formally empty shell has one too.", "In our tests against measurement (in arXiv:1505.05245 and arXiv:2007.11150), r²SCAN put the d states of Zn and Cd 1.6 to 3.2 eV too high.", "Energies are from the Fermi level, and states are counted down to −17 eV. A shell may have gaps between its marks, so its centre is a mean and needn't be a level. Weight in a distant band can pull a mark far out, and the centre too.", "Densities of states are of both spins, and are converged to about 5%, except beside narrow peaks and in dips. Those at the Fermi level are averaged over about 0.1 eV, so beside a steep edge they take in its tail.", "The rest of the states lies in shells that aren't named, such as most elements' outer s, or in no orbital, as between the atoms. Most metals' empty p shells aren't projected on, so their neighbours' counts and shares take in part of that weight.", "The d shell of Sc is wide enough to take in part of the neighbours' states, so its weight in the filled states and at the Fermi level can be too high."], "values": {"filled_shells": {"Sc 3d": {"electrons_per_atom": 2.0, "centre_eV": -1.62, "lower_mark_eV": -5.1, "upper_mark_eV": -0.2}, "Zn 3d": {"electrons_per_atom": 9.9, "centre_eV": -7.53, "lower_mark_eV": -7.7, "upper_mark_eV": -7.3}, "Al 3p": {"electrons_per_atom": 2.7, "centre_eV": -2.83, "lower_mark_eV": -6.5, "upper_mark_eV": -0.8}}, "states_at_the_fermi_level_per_eV_per_atom": 0.47, "mean_states_per_eV_per_atom_in_ranges_from_the_fermi_level": {"−1.5 to 0 eV": 0.5, "−0.3 to 0 eV": 0.59, "0 to 0.3 eV": 0.43, "0 to 1.5 eV": 0.39}, "shares_at_the_fermi_level_percent": {"Sc 3d": 64, "Al 3p": 22, "Zn 3d": 1, "the rest": 13}, "states_at_the_fermi_level_per_eV_per_atom_of_its_element": {"Sc 3d": 0.9, "Zn 3d": 0.016, "Al 3p": 0.23}}, "structure": {"cell": {"a": 9.961, "b": 4.389, "c": 8.256, "beta": 116.92}, "sites": [["Sc", "2a", 0, 0, 0], ["Sc", "4i", 0.3338, 0, 0.334], ["Zn", "4i", 0.3886, 0, 0.7205], ["Al", "4i", 0.0527, 0, 0.3827], ["Al", "4i", 0.2746, 0, 0.9365]], "relaxed_in": "r²SCAN", "starting_structure": "a calculated one from the Alexandria database"}, "ground_state": {"method": "r²SCAN", "program": "our DFT code", "energy_above_hull_meV_per_atom": 12, "magnetic_order": "none"}, "notes_on_the_results": {"notes": ["Within 1.5 eV of the Fermi level the density of states, per eV and atom and averaged over about 0.1 eV, is highest (0.65) at the lower end of that range. Within 1.5 eV of the Fermi level it is lowest (0.30) at +0.95 eV."]}, "run_times": {"this_property": ["Our DFT code, r²SCAN single point with density of states (9 atoms, 9×9×9 k-mesh, 17×17×17 k-mesh for the density of states): 47 s on 16 vCPUs (AMD EPYC)."]}}